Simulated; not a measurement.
{"formula": "SrNi2(PO4)2", "space_group": "R-3", "property": "altermagnetism and spin splitting", "method": {"name": "r²SCAN+U (U = 2.4 eV on Ni)", "program": "dft", "known_error": "Its classing of a given order agreed with a second analysis for all 137 antiferromagnets in our tests, so it is as sure as the calculated order and structure."}, "notes": ["The remaining notes are on the crystal's structure and ground state.", "In our tests on oxides of divalent Mn or Ni, the gap in r²SCAN with a U was mostly too narrow, by up to 1.8 eV.", "r²SCAN+U can choose the wrong magnetic order, or give one to a crystal that really has none."], "caution": "The crystal's structure or ground state is in some doubt; see the notes after the results.", "values": {"is_altermagnet": false, "largest_spin_moment_within_a_sphere_μB": 1.72}, "structure": {"cell": {"a": 4.778, "c": 22.12}, "sites": [["Sr", "3a", 0, 0, 0], ["Ni", "6c", 0, 0, 0.1698], ["P", "6c", 0, 0, 0.4219], ["O", "6c", 0, 0, 0.3537], ["O", "18f", 0.0127, 0.3146, 0.5551]], "relaxed_in": "r²SCAN+U (U = 2.4 eV on Ni)", "starting_structure": "a calculated one from the Open Quantum Materials Database"}, "ground_state": {"method": "r²SCAN+U", "program": "dft", "energy_above_hull_meV_per_atom": 0, "magnetic_order": "antiferromagnetic"}, "notes_on_the_results": {"notes": ["In the calculated order, spins are opposed in all of the Ni–Ni pairs at 2.76 Å. The real crystal's pattern can be another.", "It isn't an altermagnet, since an inversion takes one spin's atoms to the other's, which makes the two spins' bands the same at every k-point. None of the orders that were searched is one.", "The remaining notes are on the crystal's structure and ground state.", "In rougher runs, whose k-points may differ, another magnetic order lies only 0.3 meV per Ni above the one that is given, and has a gap in r²SCAN+U that is about 0.3 eV narrower."]}}